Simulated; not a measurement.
{"formula": "BaRu4Si4", "space_group": "P4_2/n", "property": "Mössbauer parameters", "of": {"nucleus": "99Ru"}, "method": {"name": "r²SCAN", "program": "dft", "known_error": "In our tests its isomer shifts missed 11 measured ones by 0.06 mm/s on average, of a range of 1.9."}, "notes": ["The parameters are for atoms at rest. Velocities are for the γ ray of 89.4 keV. The coupling is eQVzz, for the excited level's tabulated quadrupole moment Q of +231 mb (Stone, IAEA, INDC(NDS)-0833, 2021).", "The isomer shift is against Ru metal, from the density at the nucleus by a straight line that is fitted to the measured shifts of 11 sites. Four of those are complex ions, which we calculated in salts of our own choice. We haven't compared this nucleus's calculated couplings with measured ones.", "Where the asymmetry is near 1, the signs and Vzz's axis say little."], "structure": {"origin_choice": 2, "cell": {"a": 8.193, "c": 4.578}, "sites": [["Ba", "2a", 0.25, 0.25, 0.25], ["Ru", "8g", 0.1179, 0.6254, 0.1643], ["Si", "8g", 0.0535, 0.9002, 0.1695]], "relaxed_in": "r²SCAN", "starting_structure": "a calculated one from the Alexandria database"}, "values": {"sites": {"Ru": {"isomer_shift_mm_per_s": -0.45, "quadrupole_coupling_mm_per_s": 0.18, "Vzz_1e21_V_per_m2": 2.37, "asymmetry": 0.88, "Vzz_axis": "at 47° to its shortest bond (to Si)"}}}, "ground_state": {"method": "r²SCAN", "program": "dft", "energy_above_hull_meV_per_atom": 96, "magnetic_order": "none"}, "notes_on_the_results": {"notes": ["By Löwdin's projections, Ru's d orbitals hold 7.56 electrons, and dxy + dx²−y² − (dxz + dyz)/2 − dz² is +0.03, with z along the axis of Vzz. These counts move charge from anions to cations, so they compare only between sites with like neighbours, and to about 0.03 electron. A positive imbalance makes Vzz more positive, but uneven p orbitals, which aren't counted, often outweigh it."]}, "run_times": {"this_property": ["r²SCAN single point with electric field gradients, 2 runs (18 atoms): 14 s (300 k-points) and 21 s (576 k-points) on 16 vCPUs (Intel Xeon).", "r²SCAN single point (18 atoms, 300 k-points): 20 s on 16 vCPUs (Intel Xeon).", "Together these used 15 vCPU-minutes."]}}